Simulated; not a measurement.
{"formula": "BSeF", "space_group": "R3m", "property": "band gap under pressure", "method": {"name": "r²SCAN+rVV10, from cells of slightly less and more volume with the shape and atoms relaxed, at 0 K", "program": "dft", "known_error": "In our tests of r²SCAN on nine mostly stiff crystals without moments, the gap's dE/d ln V was on average 1.0 eV from the measured one and its dE/dP 7 meV per GPa, though a soft crystal's error per GPa can be many times that."}, "notes": ["Its molecules, chains or layers are only weakly bound to one another, so the modulus, and any slope per GPa, is rough.", "The remaining notes are on the crystal's structure and ground state.", "The gap in r²SCAN+rVV10 is typically 20 to 30% too narrow, by our tests."], "caution": "Some of these results are doubtful; see the notes after them.", "values": {"gap_slope_with_pressure_meV_per_GPa": 6.4, "gap_slope_with_log_volume_eV": -0.15, "least_direct_gap_slope_with_log_volume_eV": -1.66, "hydrostatic_bulk_modulus_GPa": 23.7}, "structure": {"cell": {"a": 3.276, "c": 15.352}, "sites": [["B", "3a", 0, 0, 0], ["Se", "3a", 0, 0, 0.3932], ["F", "3a", 0, 0, 0.9127]], "relaxed_in": "r²SCAN+rVV10", "starting_structure": "a calculated one from the Alexandria database"}, "ground_state": {"method": "r²SCAN+rVV10", "program": "dft", "energy_above_hull_meV_per_atom": 30, "band_gap_eV": 3.45, "magnetic_order": "none"}, "notes_on_the_results": {"notes": ["With 2% less and more volume (steps of 0.02 in ln V), and the shape and atoms relaxed, the pressure changes by +0.53 and −0.42 GPa, which is a bulk modulus of 23.7 GPa. Each 1% of volume changes a by 0.10% and c by 0.79%.", "The r²SCAN+rVV10 gap changes by +4 meV when squeezed and by −2 meV when stretched, so dE/d ln V is −0.15 eV and dE/dP is 6.4 meV per GPa.", "The least direct gap changes by +32 meV when squeezed and by −34 meV when stretched, so its dE/d ln V is −1.66 eV and its dE/dP is 69.8 meV per GPa.", "A slope of under 1 eV in the volume is within the method's error, so even its sign is unsure."]}, "run_times": {"this_property": ["r²SCAN+rVV10 relaxation in a fixed cell, 5 runs (3 atoms, 864 k-points): from 11 s (1 step) to 17 s (3 steps) on 4 vCPUs, summing to 68 s.", "r²SCAN+rVV10 single point with band energies, 3 runs (3 atoms, 196 k-points, bands at 48 k-points): 5 to 6 s each on 4 vCPUs (Intel Xeon), summing to 17 s.", "Together these used 5.7 vCPU-minutes."]}}